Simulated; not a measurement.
{"formula": "Ba2GeO4", "space_group": "Pna2_1", "property": "relaxed structure and formation energy", "method": {"name": "r²SCAN", "program": "dft", "known_error": "On oxides and halides in our tests, it missed measured formation enthalpies by 0.07 eV per atom and volumes by 1% on average. Its competing phases and elements may have used any of our builds. Put on one zero, their energies agreed within 0.13 meV per atom in nine of ten, but about one magnetic run in fifty ended in another state."}, "notes": ["A learned potential took the relaxation's first steps, and DFT finished it. No distortion of lower symmetry was looked for, except any that an order of spins or orbitals brings, so the crystal may be unstable against one.", "The hull is built from a list of measured and predicted phases of these elements, in the same method. Most of those were relaxed by a learned potential and then loosely by DFT, which in a few left the potential's cell as it was.", "A label such as Ba1 counts that element's sites, in the structure's order.", "The formation energy is relative to bcc Ba, diamond Ge and O₂ molecules.", "The relaxed crystal is itself among the listed phases, one from the Materials Project.", "The gap in r²SCAN is typically 20 to 30% too narrow, by our tests."], "values": {"formation_energy_eV_per_atom": -2.717, "energy_above_hull_meV_per_atom": 0, "cohesive_energy_eV_per_atom": 5.48, "band_gap_eV": 4.88, "gap_is_direct": true, "least_direct_gap_eV": 4.88, "density_g_per_cm3": 5.72, "volume_Å3_per_atom": 17.04, "magnetic_order": "none", "dimensions_of_bonding": 3, "is_polar": true, "nearest_neighbours_Å": {"Ge–O": 1.75, "Ba–O": 2.55}, "neighbours": {"Ba1": "10 O at 2.55 to 3.48 Å and 1 Ge at 3.32 Å [1 more O at 3.92 Å]", "Ba2 and Ba3": "8 O at 2.66 to 2.99 Å [1 more O at 3.60 to 3.62 Å]", "Ba4": "9 O at 2.56 to 3.36 Å and 1 Ge at 3.33 Å [1 more O at 3.52 Å]", "Ge1 and Ge2": "4 O at 1.75 to 1.78 Å [GeO₄ tetrahedron, angles 105 to 113°]", "O1, O3 and O6": "1 Ge at 1.75 to 1.78 Å and 5 Ba at 2.66 to 3.36 Å", "O2": "1 Ge at 1.77 Å and 5 Ba (4 at 2.69 to 3.05 and 1 at 3.48 Å)", "O4 and O5": "1 Ge at 1.75 Å and 3 Ba at 2.55 to 2.99 Å", "O7": "1 Ge at 1.77 Å and 4 Ba at 2.66 to 3.08 Å", "O8": "1 Ge at 1.76 Å and 5 Ba (3 at 2.71 to 2.86 and 2 at 3.35 to 3.38 Å)"}, "shortest_distances_of_other_pairs_Å": {"Ba–Ba": 3.87}, "lowest_mixture_of_other_formulas": [{"formula": "Ba3GeO5", "space_group": "P4/ncc", "share_of_atoms": 0.643, "formation_energy_eV_per_atom": -2.738, "structure_is_from": "the Materials Project"}, {"formula": "BaGeO3", "space_group": "C2/c", "share_of_atoms": 0.357, "formation_energy_eV_per_atom": -2.502, "structure_is_from": "OQMD"}], "energy_above_that_mixture_meV_per_atom": -63}, "measured": ["Measured on Ba2GeO4 (orthorhombic, Pnma): density 5.71 g/cm³."], "structure": {"cell": {"a": 15.185, "b": 6.017, "c": 10.447}, "sites": [["Ba", "4a", 0.046, 0.2349, 0], ["Ba", "4a", 0.1251, 0.7341, 0.226], ["Ba", "4a", 0.1252, 0.2274, 0.6211], ["Ba", "4a", 0.2044, 0.7304, 0.8414], ["Ge", "4a", 0.0149, 0.2604, 0.343], ["Ge", "4a", 0.2351, 0.7396, 0.5062], ["O", "4a", 0.0149, 0.9773, 0.7562], ["O", "4a", 0.0319, 0.4995, 0.7736], ["O", "4a", 0.0356, 0.7666, 0.9957], ["O", "4a", 0.1215, 0.7827, 0.4935], ["O", "4a", 0.129, 0.2927, 0.354], ["O", "4a", 0.2134, 0.1891, 0.8563], ["O", "4a", 0.2169, 0.4891, 0.0619], ["O", "4a", 0.2375, 0.0217, 0.1106]], "relaxed_in": "r²SCAN", "before_relaxation": {"source": "a calculated one from the Materials Project", "space_group": "Pna2_1", "cell": {"a": 15.267, "b": 6.039, "c": 10.48}, "sites": [["Ba", "4a", 0.0462, 0.2358, 0], ["Ba", "4a", 0.1251, 0.7347, 0.2259], ["Ba", "4a", 0.1255, 0.2277, 0.619], ["Ba", "4a", 0.2032, 0.7304, 0.8398], ["Ge", "4a", 0.0151, 0.2607, 0.3414], ["Ge", "4a", 0.2358, 0.7398, 0.5052], ["O", "4a", 0.0146, 0.9762, 0.7543], ["O", "4a", 0.0316, 0.5, 0.7716], ["O", "4a", 0.0356, 0.7656, 0.9937], ["O", "4a", 0.1225, 0.7825, 0.4934], ["O", "4a", 0.1289, 0.293, 0.3526], ["O", "4a", 0.2129, 0.1906, 0.8551], ["O", "4a", 0.2164, 0.4887, 0.061], ["O", "4a", 0.2367, 0.0216, 0.1089]]}}, "notes_on_the_results": {"notes": ["Through its 10 O, Ba1 shares faces with 7 Ba and 1 Ge, edges with 2 Ba and 3 Ge, and corners with 10 Ba and 1 Ge. Through their 8 O, Ba2 and Ba3 each share faces with 6 Ba, edges with 2 Ba and 2 Ge, and corners with 5 Ba and 4 Ge. Through its 9 O, Ba4 shares faces with 5 Ba and 1 Ge, edges with 4 Ba and 2 Ge, and corners with 8 Ba and 2 Ge. Through its 4 O, Ge1 shares a face with 1 Ba, edges with 5 Ba, and corners with 5 Ba. Through its 4 O, Ge2 shares a face with 1 Ba, edges with 4 Ba, and corners with 6 Ba.", "Another structure of this formula, one from the Materials Project in space group P2_1/c, lies 1 meV per atom below the crystal, which counts as a tie, and has nearly the same volume.", "No moments survive from a start with parallel spins.", "The band gap is direct, at Γ."]}, "run_times": {"relaxation_and_ground_state": ["The learned potential PET-MAD, first guess at the structure, which DFT may not use (56 atoms): 18 s on 4 vCPUs (Intel Xeon).", "r²SCAN single point (56 atoms, 12 k-points, spin-polarised): 30 s on 16 vCPUs (AMD EPYC).", "r²SCAN single point (56 atoms, 40 k-points): 98 s on 4 vCPUs (AMD EPYC).", "r²SCAN relaxation (56 atoms, 12 k-points, 4 steps): 96 s on 4 vCPUs (Intel Xeon Platinum 8488C).", "r²SCAN single point with band energies, 2 runs (56 atoms, 12 k-points): 21 s (bands at 4 k-points) and 70 s (bands at 39 k-points) on 16 vCPUs (AMD EPYC).", "Together these used 46 vCPU-minutes."]}}